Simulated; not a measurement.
{"formula": "CuNb3Se6", "space_group": "P6_3/mcm", "property": "band gap", "method": {"name": "HSE06, without phonons or spin–orbit coupling", "program": "dft", "known_error": "In our tests HSE06 closed several narrow gaps, of up to 0.3 eV, and an optical one of 0.75 eV. A zero can also be false where the real crystal has a lower symmetry."}, "notes": ["The calculation keeps the crystal's symmetry, so it could miss a gap that needs orbitals or charges to order, or atoms to pair."], "values": {"band_gap_eV": 0.0}, "structure": {"cell": {"a": 6.073, "c": 12.822}, "sites": [["Cu", "2b", 0, 0, 0], ["Nb", "2a", 0, 0, 0.25], ["Nb", "4c", "1/3", "2/3", 0.25], ["Se", "12k", 0.3376, 0, 0.1213]], "relaxed_in": "r²SCAN", "starting_structure": "a guess, made by putting other elements into another crystal's structure, and relaxing or resizing it with learned potentials"}, "ground_state": {"method": "r²SCAN", "program": "dft", "energy_above_hull_meV_per_atom": 24, "band_gap_eV": 0.0, "magnetic_order": "none"}, "run_times": {"this_property": ["HSE06 single point with band energies (20 atoms, 75 k-points, bands at 6 k-points): 37 s on 32 vCPUs (AMD EPYC).", "HSE06 single point (20 atoms, 75 k-points): 43 s on 16 vCPUs (AMD EPYC).", "Together these used 31 vCPU-minutes."]}}